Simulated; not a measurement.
{"formula": "La2O2(CO3)", "space_group": "Ama2", "property": "band gap", "method": {"name": "HSE06, without phonons or spin–orbit coupling, but for the values that name the coupling", "program": "dft", "known_error": "In our tests on crystals other than halides to which it gave 4 to 6 eV, HSE06 missed 14 measured band gaps by 0.4 eV on average, nearly always too narrow, and 28 edges of absorption by as much, either way."}, "notes": ["HSE06's band edges were sought on its k-mesh, at points where the ground state's bands lie at or near their edges, and where its own levels pointed to a narrower gap. So a place that symmetry doesn't fix is usually taken from those bands, and is only rough.", "Coordinates of k are in the reciprocal axes of the conventional cell."], "values": {"band_gap_eV": 5.49, "gap_type": "direct", "valence_top_at": "near k = (0, 0, 0.66)", "conduction_bottom_at": "near k = (0, 0, 0.66)", "least_direct_gap_eV": 5.49, "band_gap_with_spin_orbit_eV": 5.48}, "structure": {"cell": {"a": 16.006, "b": 7.002, "c": 4.115}, "sites": [["La", "8c", 0.0953, 0.1672, 0], ["C", "4b", 0.25, 0.0358, 0.3905], ["O", "4b", 0.25, 0.1223, 0.1177], ["O", "8c", 0.0568, 0.3325, 0.5013], ["O", "8c", 0.179, 0.4941, 0.0213]], "relaxed_in": "r²SCAN", "starting_structure": "a calculated one from the Materials Project"}, "ground_state": {"method": "r²SCAN", "program": "dft", "energy_above_hull_meV_per_atom": 23, "band_gap_eV": 4.37, "magnetic_order": "none"}, "notes_on_the_results": {"notes": ["The gap with spin–orbit coupling is HSE06's, less the 0.01 eV that the coupling takes from the gap in r²SCAN on this structure.", "The remaining notes are on the crystal's structure and ground state.", "The crystal lies 23 meV per atom above another structure of this formula, one from the Materials Project in space group C2/c."]}, "run_times": {"this_property": ["HSE06 single point with band energies (16 atoms, 30 k-points, bands at 6 k-points): 19 s on 16 vCPUs (AMD EPYC).", "r²SCAN+SOC single point with band energies (16 atoms, 48 k-points, with a search for the band edges over many further k-points): 52 s on 16 vCPUs (AMD EPYC).", "Together these used 19 vCPU-minutes.", "Of these, the runs added for a study of the band edges with spin–orbit coupling (methods run: r²SCAN+SOC) used 14 vCPU-minutes.", "A calculation may also rest on runs that weren't added for it."]}}